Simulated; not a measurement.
{"formula": "Cs2Cu2Br5", "space_group": "C2/m", "property": "band gap", "method": {"name": "HSE06, without phonons or spin–orbit coupling", "program": "dft", "known_error": "In our tests HSE06 left no gap in two magnets that are measured to have one of about 1 eV or more."}, "notes": ["The calculation keeps the crystal's symmetry, so it could miss a gap that needs orbitals or charges to order, or atoms to pair.", "The remaining notes are on the crystal's structure and ground state.", "r²SCAN binds monovalent Cu in halides too weakly against divalent Cu and the metal, by 0.3 to 0.5 eV for each Cu atom in our tests against measurement. So it makes the real CuCl, CuBr and CuI unstable, and halides with less Cu too stable.", "Without a U, r²SCAN+rVV10 can turn an insulating oxide or halide with moments into a metal.", "r²SCAN+rVV10 can give a metal moments that are too large, or that the real one lacks, and can choose the wrong order."], "structure": {"cell": {"a": 13, "b": 5.157, "c": 8.487, "beta": 95.05}, "sites": [["Cs", "4i", 0.4212, 0, 0.7084], ["Cu", "4i", 0.174, 0, 0.8784], ["Br", "2a", 0, 0, 0], ["Br", "4i", 0.1337, 0, 0.6002], ["Br", "4i", 0.2931, 0, 0.1163]], "relaxed_in": "r²SCAN+rVV10", "starting_structure": "a calculated one from the Alexandria database"}, "values": {"band_gap_eV": 0.0, "sizes_of_the_largest_moments_within_atomic_spheres_μB": {"Cu": 0.29}}, "ground_state": {"method": "r²SCAN+rVV10", "program": "dft", "energy_above_hull_meV_per_atom": 14, "band_gap_eV": 0.0, "magnetic_order": "antiferromagnetic"}, "run_times": {"this_property": ["HSE06 single point with band energies (9 atoms, 64 k-points, bands at 5 k-points, spin-polarised): 16 min on 16 vCPUs (AMD EPYC).", "PBEsol+U single point (9 atoms, 12 k-points, spin-polarised): 6 s on 4 vCPUs (AMD EPYC).", "HSE06 single point (9 atoms, 64 k-points, spin-polarised): 11 min on 16 vCPUs (AMD EPYC).", "Together these used 7.3 vCPU-hours."]}}